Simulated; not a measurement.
{"formula": "Na2Cr2SnS6", "space_group": "C2/m", "property": "Bader charges", "method": {"name": "r²SCAN, with Bader's analysis of the density", "program": "our DFT code", "known_error": "In our tests on over 100 crystals, our DFT code's and VASP's mean charges of an element differed by 0.01 e in the median, and by about 0.3 e at most, in perchlorates, where our DFT code's match a calculation with all the electrons."}, "notes": ["A Bader charge is not an oxidation state: in a salt it's usually smaller, and in an alloy it also counts how the atoms share the space.", "Our own script averages the atoms' charges, and gives any maximum of the density on a bond between two like atoms of a non-metal or metalloid to those atoms.", "The values leave out spin–orbit coupling.", "The remaining notes are on the crystal's structure and ground state.", "r²SCAN can choose the wrong magnetic order, or give one to a crystal that really has none."], "caution": "The crystal's structure or ground state is in some doubt; see the notes after the results.", "structure": {"cell": {"a": 6.196, "b": 10.813, "c": 6.983, "beta": 106.71}, "sites": [["Na", "4g", 0, 0.1638, 0], ["Cr", "4h", 0, 0.3328, 0.5], ["Sn", "2c", 0, 0, 0.5], ["S", "4i", 0.2791, 0, 0.296], ["S", "8j", 0.2386, 0.1753, 0.7014]], "relaxed_in": "r²SCAN", "starting_structure": "a calculated one from the Alexandria database"}, "values": {"mean_charges_e": {"Na": 0.87, "Cr": 1.43, "Sn": 1.71, "S": -1.05}, "mean_basin_volumes_Å3": {"Na": 9.5, "Cr": 9.8, "Sn": 14.2, "S": 28.3}}, "ground_state": {"method": "r²SCAN", "program": "our DFT code", "energy_above_hull_meV_per_atom": 0, "magnetic_order": "antiferromagnetic"}, "notes_on_the_results": {"notes": ["The remaining notes are on the crystal's structure and ground state.", "Without a U, the gap in r²SCAN of a compound with moments on an open d shell can be several times too narrow."]}, "run_times": {"this_property": ["Our DFT code, r²SCAN single point with Bader charges (22 atoms, 90 k-points, spin-polarised): 37 s on 16 vCPUs (Intel Xeon)."]}}